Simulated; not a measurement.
{"formula": "LaScRu", "space_group": "P4/nmm", "property": "Mössbauer parameters", "of": {"nucleus": "99Ru"}, "method": {"name": "r²SCAN", "program": "dft", "known_error": "In our tests its isomer shifts missed 11 measured ones by 0.06 mm/s on average, of a range of 1.9."}, "notes": ["The parameters are for atoms at rest. Velocities are for the γ ray of 89.4 keV. The coupling is eQVzz, for the excited level's tabulated quadrupole moment Q of +231 mb (Stone, IAEA, INDC(NDS)-0833, 2021).", "The isomer shift is against Ru metal, from the density at the nucleus by a straight line that is fitted to the measured shifts of 11 sites. Four of those are complex ions, which we calculated in salts of our own choice. We haven't compared this nucleus's calculated couplings with measured ones."], "structure": {"origin_choice": 2, "cell": {"a": 4.679, "c": 6.42}, "sites": [["La", "2c", 0.25, 0.25, 0.3858], ["Sc", "2a", 0.75, 0.25, 0], ["Ru", "2c", 0.25, 0.25, 0.7638]], "relaxed_in": "r²SCAN", "starting_structure": "a calculated one from the Alexandria database"}, "values": {"sites": {"Ru": {"isomer_shift_mm_per_s": 0.13, "quadrupole_coupling_mm_per_s": 1.21, "Vzz_1e21_V_per_m2": 15.6, "asymmetry": 0, "Vzz_axis": "along c (towards a neighbouring La)"}}}, "ground_state": {"method": "r²SCAN", "program": "dft", "energy_above_hull_meV_per_atom": 48, "magnetic_order": "none"}, "notes_on_the_results": {"notes": ["By Löwdin's projections, Ru's d orbitals hold 7.59 electrons, and dxy + dx²−y² − (dxz + dyz)/2 − dz² is +0.12, with z along the axis of Vzz. These counts move charge from anions to cations, so they compare only between sites with like neighbours, and to about 0.03 electron. A positive imbalance makes Vzz more positive, but uneven p orbitals, which aren't counted, often outweigh it."]}, "run_times": {"this_property": ["r²SCAN single point with electric field gradients (6 atoms, 2,916 k-points): 13 s on 16 vCPUs (AMD EPYC).", "r²SCAN single point with electric field gradients (6 atoms, 1,372 k-points): 21 s on 4 vCPUs (AMD EPYC).", "r²SCAN single point (6 atoms, 640 k-points): 18 s on 4 vCPUs (AMD EPYC).", "Together these used 6.1 vCPU-minutes."]}}